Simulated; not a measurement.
{"formula": "MgFeP", "space_group": "Pnma", "property": "relaxed structure and formation energy", "method": {"name": "r²SCAN", "program": "dft", "known_error": "On magnetic metals in our tests, it missed measured formation enthalpies by 0.08 eV per atom and volumes by 2% on average. Its competing phases and elements may have used any of our builds. Put on one zero, their energies agreed within 0.13 meV per atom in nine of ten, but about one magnetic run in fifty ended in another state."}, "notes": ["A learned potential took the relaxation's first steps, and DFT finished it. No distortion of lower symmetry was looked for, except any that an order of spins or orbitals brings, so the crystal may be unstable against one.", "The hull is built from a list of measured and predicted phases of these elements, in the same method. Most of those were relaxed by a learned potential and then loosely by DFT, which in a few left the potential's cell as it was.", "In our tests the cohesive energies of 22 transition metals missed by 0.4 eV per atom on average, and a compound carries its elements' errors in proportion.", "The states at the Fermi level are averaged over about 0.1 eV.", "The formation energy is relative to hcp Mg, ferromagnetic bcc Fe and black P (measured enthalpies usually start from red P or else from white P, which lies higher).", "r²SCAN puts the magnetic metals Cr, Fe and Co too low in energy beside many of their compounds, so one that has been made can seem unstable, most of all where that element is among its competing phases. In our tests, the formation energies of CoSb, Co₂P, Zr₂Co, HfCo₂, FeGe, FeSi and Cr₃Si lay about 0.1 to 0.2 eV per atom above measured ones, but those of Pt's alloys with Cr or Fe (CrPt₃, FePt, FePt₃ and Fe₃Pt) lay about as far below.", "r²SCAN can give a metal moments that are too large, or that the real one lacks, and can choose the wrong order."], "values": {"formation_energy_eV_per_atom": -0.472, "energy_above_hull_meV_per_atom": 103, "cohesive_energy_eV_per_atom": 3.73, "band_gap_eV": 0.0, "states_at_fermi_level_per_eV_per_atom": 0.35, "unenhanced_sommerfeld_coefficient_mJ_per_K2_per_mol_of_atoms": 0.82, "density_g_per_cm3": 4.31, "volume_Å3_per_atom": 14.29, "magnetic_order": "antiferromagnetic", "kind_of_order_is_decided_in_this_method": true, "net_moment_μB_per_formula_unit": 0.0, "dimensions_of_bonding": 3, "is_polar": false, "nearest_neighbours_Å": {"Fe–P": 2.39, "Mg–P": 2.62}, "neighbours": {"Mg": "5 P (1 at 2.62, 2 at 2.67 and 2 at 2.68 Å) and 5 Fe (1 at 2.78, 2 at 2.85 and 2 at 3.04 Å)", "Fe": "4 P (1 at 2.39, 2 at 2.41 and 1 at 2.42 Å), 2 Fe at 2.52 Å and 5 Mg (1 at 2.78, 2 at 2.85 and 2 at 3.04 Å) [FeP₄ tetrahedron, angles 99 to 117°]", "P": "4 Fe (1 at 2.39, 2 at 2.41 and 1 at 2.42 Å) and 5 Mg (1 at 2.62, 2 at 2.67 and 2 at 2.68 Å)"}, "shortest_distances_of_other_pairs_Å": {"Mg–Mg": 3.12}, "lowest_mixture_of_other_formulas": [{"formula": "Mg3P2", "space_group": "Ia-3", "share_of_atoms": 0.556, "formation_energy_eV_per_atom": -0.824, "structure_is_from": "the Materials Project"}, {"formula": "Fe3P", "space_group": "I-4", "share_of_atoms": 0.444, "formation_energy_eV_per_atom": -0.264, "structure_is_from": "the Materials Project"}], "energy_above_that_mixture_meV_per_atom": 103}, "structure": {"cell": {"a": 6.497, "b": 3.694, "c": 7.144}, "sites": [["Mg", "4c", 0.0343, 0.25, 0.1736], ["Fe", "4c", 0.1172, 0.25, 0.5554], ["P", "4c", 0.2586, 0.25, 0.8693]], "relaxed_in": "r²SCAN", "before_relaxation": {"source": "a calculated one from the Open Quantum Materials Database", "space_group": "Pnma", "cell": {"a": 6.292, "b": 3.757, "c": 6.639}, "sites": [["Mg", "4c", 0.008, 0.25, 0.1717], ["Fe", "4c", 0.1445, 0.25, 0.552], ["P", "4c", 0.2946, 0.25, 0.8736]]}}, "notes_on_the_results": {"notes": ["Through its 5 P, Mg shares edges with 6 Mg and 6 Fe, and corners with 8 Mg (Mg–P–Mg 136 to 141°) and 8 Fe. Through its 4 P, Fe shares edges with 6 Mg and 2 Fe, and corners with 8 Mg and 8 Fe (Fe–P–Fe 100 to 130°).", "Another structure of this formula, one from OQMD in space group P4/nmm, lies 56 meV per atom below the crystal. That structure has a formation energy of −0.528 eV per atom and 14.8 Å³ per atom, and is listed with 6 atoms in its primitive cell. On its own mesh of k-points, that structure's gap is 0.2 eV in r²SCAN (a full calculation may find another magnetic order, and a gap that differs by about 1 eV)."]}, "run_times": {"relaxation_and_ground_state": ["The learned potential PET-OMat, first guess at the structure, which DFT may not use (12 atoms): 8 s on 4 vCPUs (AMD EPYC).", "r²SCAN single point, 21 runs (12 atoms): from 10 s (224 k-points, light settings) to 33 s (200 k-points, spin-polarised, light settings) on 4 vCPUs, summing to 7.5 min.", "r²SCAN single point, 22 runs (spin-polarised): from 8 s (12 atoms, 200 k-points, light settings) to 32 s (24 atoms, 288 k-points) on 16 vCPUs, summing to 5.2 min.", "r²SCAN relaxation, 9 runs (spin-polarised): from 12 s (12 atoms, 224 k-points, 2 steps) to 57 s (12 atoms, 588 k-points, 9 steps) on 16 vCPUs (AMD EPYC), summing to 4.6 min.", "r²SCAN single point with band energies (12 atoms, 500 k-points, bands at 364 k-points, spin-polarised): 38 s on 16 vCPUs (Intel Xeon).", "Together these used 3.3 vCPU-hours."]}}